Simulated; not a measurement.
{"formula": "Sr3InAs3", "space_group": "Pnma", "property": "spin–orbit splittings at the band edges", "method": {"name": "r²SCAN with spin–orbit coupling", "program": "dft", "known_error": "In our tests on 11 semiconductors with no atom heavier than tellurium, r²SCAN's split-off energies were typically 5% under the measured ones (in Carrier and Wei, arXiv:cond-mat/0403409), while its gaps are usually too narrow, and its spin splittings have had only one test against measurement (Sakano et al., arXiv:1205.3005)."}, "notes": ["The bands, and so the gap, were made self-consistent with spin–orbit coupling, with no atom moved.", "The crystal has an inversion, which with time reversal keeps every level twofold, so no band's spins are split."], "caution": "Some of these results are doubtful; see the notes after them.", "values": {"r²SCAN_gap_without_the_coupling_eV": 0.91, "r²SCAN_gap_with_the_coupling_eV": 0.84, "valence_top_at": "Γ", "conduction_bottom_at": "Γ", "valence_spin_splitting_meV": 0, "valence_spin_splitting_coefficient_α_eV_Å": 0, "conduction_spin_splitting_meV": 0, "conduction_spin_splitting_coefficient_α_eV_Å": 0}, "structure": {"cell": {"a": 13.039, "b": 4.442, "c": 14.126}, "sites": [["Sr", "4c", 0.0689, 0.25, 0.1069], ["Sr", "4c", 0.2733, 0.25, 0.2901], ["Sr", "4c", 0.3536, 0.25, 0.0014], ["In", "4c", 0.0562, 0.25, 0.7014], ["As", "4c", 0.0462, 0.25, 0.3562], ["As", "4c", 0.1008, 0.25, 0.8873], ["As", "4c", 0.2468, 0.25, 0.6253]], "relaxed_in": "r²SCAN+rVV10", "starting_structure": "a calculated one from the Alexandria database"}, "ground_state": {"method": "r²SCAN+rVV10", "program": "dft", "energy_above_hull_meV_per_atom": 0, "magnetic_order": "none"}, "notes_on_the_results": {"notes": ["Without the coupling, the valence edge at Γ has three levels within 350 meV. With it, the second pair of levels there lies 143 meV lower than the first, and the third 439 meV lower. The closest fit to one threefold level has a split-off energy of 218 meV. That doesn't count as a value, since levels so far apart may be unrelated, and fit by chance.", "Without the coupling, the conduction edge at Γ has three levels within 47 meV. With it, the second pair of levels there lies 20 meV higher than the first, and the third 49 meV higher. The closest fit to one threefold level has a split-off energy of 14 meV. That doesn't count as a value, since unrelated levels can fit so small an energy by chance.", "The remaining notes are on the crystal's structure and ground state.", "Learned potentials relaxed some other structures of this formula and put them higher, and DFT didn't calculate them, so one may still be lower.", "At its size, the gap in r²SCAN+rVV10 is typically 20 to 40% too narrow, by our tests, and can be under half the real one."]}, "run_times": {"this_property": ["r²SCAN single point (28 atoms, 12 k-points): 26 s on 4 vCPUs (AMD EPYC).", "r²SCAN single point (28 atoms, 48 k-points): 21 s on 16 vCPUs (AMD EPYC).", "r²SCAN single point with band energies, 2 runs (28 atoms, 32 k-points): 14 s (bands at 4 k-points) and 51 s (bands at 66 k-points) on 16 vCPUs (AMD EPYC).", "r²SCAN+SOC single point with band energies (28 atoms, 20 k-points, with a search for the band edges over many further k-points): 41 s on 16 vCPUs (AMD EPYC).", "Together these used 36 vCPU-minutes."]}}